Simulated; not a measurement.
{"formula": "PtSe2", "space_group": "R-3m", "property": "Seebeck coefficient against doping and temperature", "of": {"carriers": "electrons"}, "method": {"name": "Boltzmann equation at a constant relaxation time, on HSE06's bands with spin–orbit coupling, as our own script fitted them to its levels and r²SCAN's", "program": "The DFT code and BoltzTraP2 26.3.1", "known_error": "In our tests on 16 doped crystals with gaps under 1 eV in r²SCAN, it missed 66 measured coefficients by 20 μV/K in the median, and nine in ten by under 70. Our checks add no k-points between the lines that a note describes, so a value can occasionally be off by several times what they show, above all where many bands cross near an edge, as in a supercell."}, "notes": ["Each mass is that of one parabolic band with as many electrons and the same conductivity or Seebeck coefficient. Those are of the electrons alone, and count the undoped crystal's own among them.", "The values without an axis are for grains of all orientations side by side.", "While one sign of carrier conducts, the coefficient depends on how the relaxation time changes with energy, and not on its length. The second set of values has scattering in proportion to the density of states, which in doped crystals missed measurements by more, nearly always falling short, and sometimes had the wrong sign.", "The highest power factor is sought among the dopings of 10¹⁷ to 10²¹ per cm³ that give the coefficient the carriers' own sign, and leave the Fermi level within 0.5 eV of the gap.", "Doping only moves the Fermi level in the static crystal's bands, which is crude at 10²¹ per cm³. Phonon drag and polarons are left out, and whether the crystal can be so doped or so heated isn't calculated."], "caution": "Some of these results are doubtful; see the notes after them.", "structure": {"cell": {"a": 3.708, "c": 33.216}, "sites": [["Pt", "6c", 0, 0, 0.0804], ["Se", "6c", 0, 0, 0.2132], ["Se", "6c", 0, 0, 0.3745]], "relaxed_in": "r²SCAN+rVV10", "starting_structure": "a calculated one from the Open Quantum Materials Database"}, "values": {"net_doping_per_cm3": [1e+18, 1e+19, 1e+20, 1e+21], "seebeck_coefficient_microvolt_per_K": {"300 K": [-550, -354, -179, -62], "600 K": [-367, -453, -273, -113], "900 K": [-189, -296, -320, -148]}, "seebeck_coefficient_with_scattering_by_density_of_states_microvolt_per_K": {"300 K": [-452, -259, -108, -31], "600 K": [-134, -358, -196, -64], "900 K": [41, -81, -239, -95]}, "seebeck_coefficient_by_axis_microvolt_per_K": {"a": {"300 K": [-551, -356, -181, -64], "600 K": [-432, -459, -276, -115], "900 K": [-227, -324, -324, -151]}, "c": {"300 K": [-546, -352, -176, -60], "600 K": [-265, -443, -269, -108], "900 K": [-128, -246, -312, -142]}}, "conductivity_over_relaxation_time_1e18_per_ohm_m_s": {"300 K": [0.093, 0.92, 8.5, 70], "600 K": [0.19, 0.8, 7.7, 67], "900 K": [1.2, 1.5, 7.0, 62]}, "conductivity_over_relaxation_time_by_axis_1e18_per_ohm_m_s": {"a": {"300 K": [0.09, 0.89, 8.3, 70], "600 K": [0.17, 0.79, 7.6, 67], "900 K": [1.2, 1.4, 7.0, 63]}, "c": {"300 K": [0.098, 0.97, 8.9, 71], "600 K": [0.22, 0.83, 7.8, 66], "900 K": [1.4, 1.6, 7.1, 61]}}, "undoped_seebeck_coefficient_microvolt_per_K": {"300 K": -384, "600 K": -225, "900 K": -174}, "undoped_seebeck_coefficient_with_scattering_by_density_of_states_microvolt_per_K": {"300 K": -179, "600 K": 30, "900 K": 55}, "undoped_seebeck_coefficient_by_axis_microvolt_per_K": {"a": {"300 K": -639, "600 K": -318, "900 K": -212}, "c": {"300 K": null, "600 K": -96, "900 K": -112}}, "undoped_conductivity_over_relaxation_time_1e18_per_ohm_m_s": {"300 K": 0.00068, "600 K": 0.16, "900 K": 1.2}, "undoped_conductivity_over_relaxation_time_by_axis_1e18_per_ohm_m_s": {"a": {"300 K": 0.00055, "600 K": 0.14, "900 K": 1.1}, "c": {"300 K": 0.00094, "600 K": 0.2, "900 K": 1.4}}, "undoped_carriers_of_each_sign_per_cm3": {"300 K": 5000000000000000.0, "600 K": 1.3e+18, "900 K": 1.1e+19}, "fermi_level_above_the_conduction_band_bottom_eV": {"300 K": [-0.09, -0.03, 0.04, 0.19], "600 K": [-0.22, -0.14, -0.01, 0.17], "900 K": [-0.26, -0.22, -0.08, 0.14]}, "conductivity_mass_in_electron_masses": {"300 K": [0.3, 0.31, 0.33, 0.4], "600 K": [0.36, 0.36, 0.37, 0.42], "900 K": [0.4, 0.4, 0.41, 0.45]}, "seebeck_mass_in_electron_masses": {"300 K": [1.5, 1.6, 1.7, 2.1], "600 K": [1.9, 1.9, 1.9, 2.1], "900 K": [1.9, 2.0, 2.0, 2.0]}, "highest_power_factor_over_relaxation_time_1e10_W_per_m_K2_s": {"300 K": 30, "600 K": 87, "900 K": 140}, "doping_at_that_power_factor_per_cm3": {"300 K": 3e+20, "600 K": 7e+20, "900 K": 9e+20}, "seebeck_coefficient_at_that_power_factor_microvolt_per_K": {"300 K": -111, "600 K": -133, "900 K": -156}, "gap_of_these_bands_eV": 0.46}, "ground_state": {"method": "r²SCAN+rVV10", "program": "dft", "energy_above_hull_meV_per_atom": 5, "magnetic_order": "none"}, "notes_on_the_results": {"notes": ["The bands are r²SCAN's, corrected by a fit to HSE06's own levels at 38 k-points. Near the edges the fit misses a point that is left out of it by about 6 meV, on average.", "The bands have a gap of 0.46 eV, against a gap of 0.21 eV in r²SCAN with spin–orbit coupling.", "Within 0.3 eV of their bottom, the conduction bands have minima at a point near k = (0, 0.27, 1.13) (6 valleys) and at a point near k = (0.27, 0.27, 0) (6 valleys, 0.03 eV higher). Here k is in the reciprocal axes of the conventional cell. Valleys with a barrier of under 15 meV between them count as one. Where two bands cross, the interpolation can make the crossing look like a valley.", "The sums count the calculated bands' states within 1.2 eV of the band edges, with BoltzTraP2's limit on the Fermi function's argument (fd._FD_XMAX) set to 60. For the second set, our script finds the mean squared velocity at each energy in bins of 0.005 meV, on up to eight randomly shifted k-meshes.", "BoltzTraP2 interpolated the bands from 1,230 k-points that symmetry leaves distinct, and misses further points near the edges by about 1 meV. The crystal's lattice planes lie up to 11.1 Å apart, so each k-point near a band edge was put on a line of 12 across the zone, at right angles to those planes. As a check, the sums were repeated with lines of half as many, and with a Fourier series that is smoother from one line to the next, each time with other random shifts. That changes the given tables of Seebeck coefficients and conductivities by 5% or less, with a coefficient's size taken as at least 86 μV/K and at most 500. Any that it changes by over 5%, or doesn't give, is null, as is an axis's coefficient wherever its conductivity is. So is any mass or power factor that rests on one, or itself changes by over 10%, or whose best doping isn't settled.", "The undoped crystal's own electrons and holes change the coefficient by 10 μV/K or more up to 10¹⁹ per cm³ at 600 K and up to 10¹⁹ at 900 K, and the second set's often at heavier doping and lower temperature too. Those values hang on the gap, and on giving electrons and holes the same relaxation time.", "The undoped values hang on the gap, and the coefficient above all on the assumption that electrons and holes have the same relaxation time. At 600 and 900 K the two sets disagree even in its sign, so the bands alone don't settle it. At 300 K they hold only for a perfect crystal, since a real one's defects can outnumber so few carriers.", "The remaining notes are on the crystal's structure and ground state.", "The crystal lies 5 meV per atom above another structure of this formula, a measured one (COD 1539198) in space group P-3m1.", "In r²SCAN+rVV10, a gap as narrow as this crystal's is often half the real one, or less."]}, "run_times": {"this_property": ["r²SCAN single point, 2 runs (6 atoms): 5 s (100 k-points) and 7 s (432 k-points) on 4 vCPUs (AMD EPYC).", "r²SCAN single point with band energies, 4 runs (6 atoms, 196 k-points): from 6 s (bands at 24 k-points) to 10 s (bands at 111 k-points) on 4 vCPUs (AMD EPYC), summing to 29 s.", "r²SCAN+SOC single point with band energies, 11 runs (6 atoms, 169 k-points): from 11 s (bands at 49 k-points) to 48 s (bands at 145 k-points) on 16 vCPUs, summing to 4.9 min.", "r²SCAN+SOC single point with band energies, 2 runs (6 atoms, 169 k-points): 14 s (bands at 4 k-points) and 19 s (bands at 8 k-points) on 4 vCPUs (AMD EPYC).", "Gaussian-process model of a hybrid's correction to the bands, 3 runs: 1 to 2 s each on 4 vCPUs (AMD EPYC), summing to 4 s.", "HSE06+SOC single point with band energies, 2 runs (6 atoms, 49 k-points, light settings): 60 s (bands at 12 k-points) and 71 s (bands at 18 k-points) on 16 vCPUs (AMD EPYC).", "BoltzTraP2, band interpolation and Boltzmann transport, 3 runs (6 atoms, 7 bands): from 25 s (1,049 irreducible k-points) to 28 s (1,230 irreducible k-points) on 4 vCPUs (AMD EPYC), summing to 81 s.", "BoltzTraP2, band interpolation and search for valleys (6 atoms, 7 bands, 511 irreducible k-points): 6 s on 4 vCPUs (AMD EPYC).", "Together these used 2.1 vCPU-hours."]}}